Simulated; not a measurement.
{"formula": "Ca12Al14O33", "space_group": "I-4", "property": "the gap in a hybrid made for molecules, with unscreened exchange at long range", "method": {"name": "a long-range corrected hybrid, starting from the crystal as relaxed in r²SCAN", "program": "dft", "settings": {"hybrid": "CAM-B3LYP"}, "run_in": "CAM-B3LYP", "as_run": ["The DFT code calculated the crystal as relaxed in r²SCAN, with no atom moved, in CAM-B3LYP, which has 19% exact exchange at short range and 65% at long range, with parameters fitted to molecules."], "in_general": "CAM-B3LYP (Yanai et al., 2004) and LC-ωPBE (Vydrov and Scuseria, 2006) lack a crystal's screening. Spin–orbit coupling and zero-point motion are left out. Allowing for those, in our tests CAM-B3LYP's gaps were 1 to 3 eV too wide in semiconductors and main-group oxides, and LC-ωPBE's 4 to 5, reaching 5 and 7 with partly filled d shells. CAM-B3LYP was within about 1 eV in alkali halides and alkaline-earth fluorides. The DFT code gives the levels and the moments. Our own scripts find the band edges, taking levels between the k-mesh's points from a like hybrid of shorter range.", "caveats": ["The real crystal has an extra oxide ion in a sixth of its cages, at random. This is an ordered model of it."]}, "notes": ["The DFT code calculated the crystal as relaxed in r²SCAN, with no atom moved, in CAM-B3LYP, which has 19% exact exchange at short range and 65% at long range, with parameters fitted to molecules."], "values": {"band_gap_by_CAM-B3LYP_in_eV": 6.06}, "structure": {"cell": {"a": 12.002, "c": 11.903}, "sites": [["Ca", "4e", 0, 0, 0.3213], ["Ca", "4f", 0, 0.5, 0.5144], ["Ca", "8g", 0.1113, 0.2468, 0.1227], ["Ca", "8g", 0.1352, 0.7543, 0.6232], ["Al", "2a", 0, 0, 0], ["Al", "2c", 0, 0.5, 0.25], ["Al", "8g", 0.0165, 0.7692, 0.8567], ["Al", "8g", 0.0181, 0.7304, 0.3925], ["Al", "8g", 0.1259, 0.2504, 0.6256], ["O", "2b", 0, 0, 0.5], ["O", "8g", 0.0353, 0.192, 0.7232], ["O", "8g", 0.0373, 0.308, 0.5249], ["O", "8g", 0.058, 0.5972, 0.3411], ["O", "8g", 0.0594, 0.8932, 0.9207], ["O", "8g", 0.0675, 0.3181, 0.9364], ["O", "8g", 0.0691, 0.1938, 0.3068], ["O", "8g", 0.1473, 0.7114, 0.816], ["O", "8g", 0.1534, 0.7797, 0.4273]], "relaxed_in": "r²SCAN", "starting_structure": "a calculated one from the Alexandria database"}, "notes_on_the_results": {"notes": ["Band gap (CAM-B3LYP): 6.06 eV, direct, at Γ. r²SCAN's own gap is 2.26 eV, and direct."]}, "run_times": {"this_calculation": ["CAM-B3LYP single point (59 atoms, 16 k-points): 7.3 min on 32 vCPUs (Intel Xeon).", "The DFT code, double-range-separated hybrid single point with band energies (59 atoms, 16 k-points, bands at 2 k-points): 9.8 min on 32 vCPUs (Intel Xeon).", "Together these used 9.2 vCPU-hours."]}}